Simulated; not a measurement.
{"material": "amorphous Al₅₈Sc₄₂ oxide", "family": "amorphous high-κ oxides", "design": {"base": "Al", "second": "Sc", "second_percent": 42, "third": null, "third_percent": 0, "fourth": null, "fourth_percent": 0, "nitrogen": 0}, "nominal_atomic_percent": {"Al": 23.2, "O": 60.0, "Sc": 16.8}, "method": "The learned potential PET-MAD-S 1.6 cooled 6 melts of about 100 atoms (starting temperature 3000 to 3600 K) at 66 to 79 K/ps, with its pressure corrected to DFT's, to 45% of their starting temperature, and then to 300 K in a few ps. r²SCAN+rVV10 then relaxed each glass's atoms and volume at 0 K. Springs kept the hot anions from pairing. So fast a quench leaves more disorder than a real glass has, and the composition may really crystallise or unmix. VASP then calculated the cells in r²SCAN+rVV10 at one k-point, without spin. A cell counts as relaxed if no force is over 0.15 eV/Å. A learned potential proposes how the ions follow a strain or a field, and directions in which it slides are pinned. That can leave one cell's modulus a fifth too high. The moduli are Voigt's averages, an upper bound. Neighbours are counted within 1.32 times the cation's usual distance to its three nearest anions, and their means are over the cations. The mean bond length averages each kind of bond's median. The formation energy is from the elements' crystals and molecules, whose runs had their own cutoff and k-meshes, with no correction. The electrons' responses are plain r²SCAN's. The spectrum is of independent electrons on a finer mesh, with the empty bands raised by HSE06's shift. Tauc's line is fitted where α is 30,000 to 200,000 per cm, and no gap is given where it ends well below the cells' lowest transitions. The index is at 633 nm, from ε∞ in a finite field, with that spectrum's dispersion.", "check_against_measurements": {"summary": "Against measurements on dense films and bulk glasses of oxides and oxynitrides, this method's mean error, and its root-mean-square error in a change, were: density 1% low and 5% (45 cases); Young's modulus 18% low and 21% (29 cases); index 1% high and 3% (34 cases); dielectric constant κ 3% low and 37% (76 cases); Tauc gap 13% low and 23% (31 cases, and 1 with no value). Over amorphous materials of all sorts, they were 1% high and 2% for 50 bond lengths, and 1% high and 13% for 53 coordination numbers. No formation energy or thermal conductivity was compared.", "properties": {"density": {"bar": "met", "least_change_taken_as_resolved": "12%"}, "Young's modulus": {"bar": "missed, with an error in a change of 21% (23% among films), against a bar of 11% and 64% for predicting no change", "least_change_taken_as_resolved": "26%"}, "refractive index": {"bar": "missed, with an error in a change of 4.1% among films, against a bar of 3.5% and 19% for predicting no change", "least_change_taken_as_resolved": "7%"}, "dielectric constant κ": {"bar": "missed, with an error in a change of 37% (45% among films), against a bar of 15% and 90% for predicting no change", "least_change_taken_as_resolved": "57%"}, "Tauc gap": {"bar": "missed, with an error in a change of 23%, against a bar of 9% and 39% for predicting no change", "least_change_taken_as_resolved": "26%"}, "mean bond length": {"bar": "missed, with an error in a change of 2.7% among films, against a bar of 2% and 22% for predicting no change", "least_change_taken_as_resolved": "4%"}, "mean coordination number": {"bar": "missed, with an error in a change of 13% (15% among films), against a bar of 10% and 69% for predicting no change", "least_change_taken_as_resolved": "17%"}}}, "density_g_per_cm3": {"mean": 3.456, "standard_error": 0.029, "cells": 6}, "youngs_modulus_gpa": {"mean": 145.149, "standard_error": 6.187, "cells": 6}, "refractive_index": {"mean": 1.868, "standard_error": 0.007, "cells": 4}, "static_dielectric_constant": {"mean": 14.011, "standard_error": 0.55, "cells": 4}, "tauc_gap_ev": {"mean": 5.773, "standard_error": 0.047, "cells": 4}, "mean_coordination": {"mean": 5.188, "standard_error": 0.027, "cells": 6}, "mean_bond_length_angstrom": {"mean": 1.961, "standard_error": 0.002, "cells": 6}, "formation_energy_ev_per_atom": {"mean": -3.464, "standard_error": 0.006, "cells": 6}, "reuss_lower_bound_on_youngs_modulus_gpa": 130.024, "neighbours": {"Al": {"O": {"number": 4.525, "median_distance_angstrom": 1.803}}, "O": {"Al": {"number": 1.747, "median_distance_angstrom": 1.803}, "Sc": {"number": 1.711, "median_distance_angstrom": 2.123}}, "Sc": {"O": {"number": 6.099, "median_distance_angstrom": 2.123}}}, "spectrum": {"note": "Near and below the gap it includes the defect states that so fast a quench leaves.", "photon_energy_ev": [4.8, 5.3, 5.8, 6.3, 6.8, 7.3, 7.8, 8.3, 8.8], "epsilon_2": [0.0, 0.0, 0.046, 0.337, 1.16, 2.316, 3.098, 3.51, 3.803]}, "notes_on_the_results": {"remarks": ["HSE06's highest filled and lowest empty levels at Γ, which may be a defect's, lie 5.36, 5.37, 5.45, 5.47 eV apart in the cells. It puts the six levels on each side of the gap 1.32 eV further apart, on average, than r²SCAN does.", "Tauc's line is fitted to the cells' mean r²SCAN spectrum of independent electrons, raised by that much, where α is 30,000 to 200,000 cm⁻¹. α first reaches 10,000 cm⁻¹ at 5.90 eV and 100,000 cm⁻¹ at 6.60 eV.", "The cells' own indices are 1.869, 1.888, 1.858, 1.857, and those cells' mean density is 3.473 g/cm³."]}, "run_times": ["melt and quench on the learned potential PET-MAD-S 1.6 (with VASP's single points, to correct its pressure), 6 runs (100 atoms): 6,770 to 10,645 s each on 4 vCPUs (AMD EPYC, Intel Xeon).", "r²SCAN+rVV10 relaxation in VASP, 6 runs (100 atoms): 331 to 3,418 s each on 16 vCPUs (AMD EPYC, Intel Xeon).", "r²SCAN response to a field in VASP, 4 runs (100 atoms): 546 to 1,874 s each on 16 vCPUs (AMD EPYC, Intel Xeon).", "r²SCAN+rVV10 force constants in VASP, 4 runs (100 atoms): 447 to 1,649 s each on 16 vCPUs (AMD EPYC, Intel Xeon).", "r²SCAN+rVV10 elastic constants in VASP, 6 runs (100 atoms): 701 to 1,746 s each on 16 vCPUs (AMD EPYC).", "HSE06 levels in VASP, 4 runs (100 atoms): 150 to 205 s each on 16 vCPUs (AMD EPYC, Intel Xeon).", "r²SCAN optical spectrum in VASP, 4 runs (100 atoms): 664 to 1,206 s each on 16 vCPUs (AMD EPYC)."]}